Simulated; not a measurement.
{"formula": "K4U3S10", "space_group": "I4mm", "property": "plasma frequency and Fermi velocity", "method": {"name": "r²SCAN+rVV10", "program": "The DFT code and BoltzTraP2 26.3.1", "known_error": "In our tests on 28 metals, its plasma frequencies missed the measured ones by 13% in the median and were mostly too high, most of all in the magnets Fe and FeSn, at 1.7 and 2.6 times the measured."}, "notes": ["BoltzTraP2 interpolated the bands from 273 irreducible k-points. The sums over the Fermi surface are at 300 K, without spin–orbit coupling. The plasma frequency is Drude's, unscreened. All electrons are taken to have one mean free path λ, which isn't calculated. Correlations that make electrons heavier are left out.", "In reality an actinide's 5f bands are much changed by spin–orbit coupling and by correlation, which are left out, so these figures are only a rough guide wherever those bands reach the Fermi level.", "These are the figures of the magnetic order that is given, and can change much with that order.", "The remaining notes are on the crystal's structure and ground state.", "A partly filled 5f shell has several states in r²SCAN, and a calculation can end in one that is up to 0.1 eV per atom above the lowest, with another gap and another ranking of the magnetic orders. An order of the 5f electrons can distort a crystal far more here than it really does: in our tests it strained a cubic one by 3.5%.", "The ground state's moments on uranium are the spins alone, without the orbital moments that spin–orbit coupling brings. The real moments on uranium, and their order, may be quite different, or they may vanish.", "r²SCAN puts the filled 5f levels of uranium too high and the empty ones too low, which can close a gap, and then makes its magnetic order unreliable.", "r²SCAN+rVV10 can give a metal moments that are too large, or that the real one lacks, and can choose the wrong order."], "caution": "Some of these results are doubtful; see the notes after them.", "structure": {"cell": {"a": 5.163, "c": 36.255}, "sites": [["K", "2a", 0, 0, 0], ["K", "2a", 0, 0, 0.1282], ["K", "2a", 0, 0, 0.2693], ["K", "2a", 0, 0, 0.4046], ["U", "2a", 0, 0, 0.5574], ["U", "2a", 0, 0, 0.7007], ["U", "2a", 0, 0, 0.8436], ["S", "2a", 0, 0, 0.4896], ["S", "2a", 0, 0, 0.6316], ["S", "2a", 0, 0, 0.7745], ["S", "2a", 0, 0, 0.9101], ["S", "4b", 0, 0.5, 0.0622], ["S", "4b", 0, 0.5, 0.2042], ["S", "4b", 0, 0.5, 0.3422]], "relaxed_in": "r²SCAN+rVV10", "starting_structure": "a calculated one from the Alexandria database"}, "values": {"plasma_frequency_eV": 0.36, "rms_fermi_velocity_1e5_m_per_s": 0.64, "resistivity_times_mean_free_path_1e-16_ohm_m2": 413, "lowest_plasma_frequency_eV": 0.0, "highest_plasma_frequency_eV": 0.45, "resistivity_times_mean_free_path_along_best_axis_1e-16_ohm_m2": 275, "resistivity_times_mean_free_path_along_worst_axis_1e-16_ohm_m2": null, "spin_polarisation_of_current_percent": 98}, "ground_state": {"method": "r²SCAN+rVV10", "program": "dft", "energy_above_hull_meV_per_atom": 51, "magnetic_order": "ferrimagnetic", "kind_of_order_is_decided_in_this_method": false}, "notes_on_the_results": {"notes": ["The plasma frequency is 0.45 eV in the ab plane and 0.00 along c, with a root mean square of 0.36.", "The resistivity times λ is 275 × 10⁻¹⁶ Ω m² in the ab plane and over 100000 along c, with a harmonic mean of 413. A product of over 999 isn't given as a value, since it is only rough, and the k-mesh's noise can make it far too low.", "The mean plasma frequency is 0.36 eV for the majority spin and 0.04 eV for the minority spin, which add in squares. In these sums the two spins have 0.11 and 0.25 states per eV and atom, with root-mean-square velocities of 1.13 and 0.080 × 10⁵ m/s. With one relaxation time, the current's spin polarisation is 98%, in favour of the majority spin.", "A plasma frequency under 0.2 eV may be mostly the k-mesh's noise.", "The remaining notes are on the crystal's structure and ground state.", "The crystal's relaxation began in space group I4/mmm with 17 atoms in the primitive cell, and didn't keep that symmetry."]}, "run_times": {"this_property": ["r²SCAN+rVV10 single point with band energies, 7 runs (17 atoms, 200 k-points, spin-polarised): from 2.0 min (bands at 63 k-points) to 11 min (bands at 320 k-points) on 16 vCPUs, summing to 41 min.", "BoltzTraP2, band interpolation and Boltzmann transport, 4 runs (17 atoms): from 3 s (18 bands, 30 irreducible k-points) to 4 s (20 bands, 273 irreducible k-points) on 4 vCPUs (Intel Xeon), summing to 14 s.", "Together these used 11 vCPU-hours."]}}